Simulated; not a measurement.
{"series": "Core levels after adsorption of SiHx on hydroxylated monoclinic HfO₂(-111), with 2.3 terminal OH and 2.3 bridging OH per nm²", "what_changes": "the number of H", "about": "These values are gathered from the members' own records, and the series may have further members that aren't given here. A pair of members is compared in the methods that have both. The methods disagree on it if two put it in opposite orders, each by more than any stated margin, and it's otherwise too close to tell if one is within that margin. Signs are counted likewise. A percentage is null where the mean size is within the margin. Agreement between methods doesn't show that they're right.", "quantities": [{"quantity": "Si 2p3/2 binding energy from the clean face's vacuum level, in eV", "methods_and_checks": ["Plane-wave PAW DFT in VASP 6.6.1, as the difference of total energies with and without a core hole, corrected on a surface for the hole's periodic images. Each functional takes the same structure, which r²SCAN+rVV10 in our DFT code relaxed, mostly from a learned potential's proposal. Each element's binding energies are tied to one measured line, so the functionals' agreement on their size shows little, and it's their changes between members that test them. The runs have a frozen core, and on our test molecules r²SCAN's 2p shifts of Al, Si, P and S were on average 6 to 7% larger than all-electron PySCF's, by up to 0.6 eV, and some metals' were off by as large a share or more. A small shift whose initial- and final-state parts nearly cancel can be off by a larger one. A member with unlike atoms of an element gives the sort that its note names. Unless the quantity names an element, that atom can be of another element from one member to the next, as the one that binds comes first. Outside metals each face has its own zero, its vacuum level, so a change of binding energy between faces includes that of their potentials, and spectra wouldn't show it as it stands. Members can differ in their site and coverage, and their own records have the known errors."], "members": [{"member": "SiH2", "note": "2p3/2 of Si in SiH2, bonded to 2 H, and to O and Hf of the surface; its sort is unchecked against measurements", "r²SCAN": 104.9, "HSE06": 104.99, "PBEsol": 104.94}, {"member": "SiH4", "note": "2p3/2 of Si in SiH4, bonded to 4 H, and to O of the surface; its sort is unchecked against measurements", "r²SCAN": 105.97, "HSE06": 106.06, "PBEsol": 105.87}], "agreement": {"margin": 0.1, "all methods": {"on_each_member's_sign": {"agree": 2, "disagree": 0}, "on_each_pair's_order": {"agree": 1, "disagree": 0}}, "HSE06 against r²SCAN": {"on_each_member's_sign": {"agree": 2, "disagree": 0}, "on_each_pair's_order": {"agree": 1, "disagree": 0}, "mean_difference": 0.09, "mean_absolute_difference_as_percent_of_the_mean_size": 0.1, "mean_absolute_difference_in_changes_between_members_as_percent_of_their_mean_size": 0.0}, "PBEsol against r²SCAN": {"on_each_member's_sign": {"agree": 2, "disagree": 0}, "on_each_pair's_order": {"agree": 1, "disagree": 0}, "mean_difference": -0.03, "mean_absolute_difference_as_percent_of_the_mean_size": 0.1, "mean_absolute_difference_in_changes_between_members_as_percent_of_their_mean_size": 13.1}}}, {"quantity": "shift of the named atom's line from the free molecule's, in eV", "methods_and_checks": ["Plane-wave PAW DFT in VASP 6.6.1, as the difference of total energies with and without a core hole, corrected on a surface for the hole's periodic images. Each functional takes the same structure, which r²SCAN+rVV10 in our DFT code relaxed, mostly from a learned potential's proposal. Each element's binding energies are tied to one measured line, so the functionals' agreement on their size shows little, and it's their changes between members that test them. The runs have a frozen core, and on our test molecules r²SCAN's 2p shifts of Al, Si, P and S were on average 6 to 7% larger than all-electron PySCF's, by up to 0.6 eV, and some metals' were off by as large a share or more. A small shift whose initial- and final-state parts nearly cancel can be off by a larger one. A member with unlike atoms of an element gives the sort that its note names. Unless the quantity names an element, that atom can be of another element from one member to the next, as the one that binds comes first. Outside metals each face has its own zero, its vacuum level, so a change of binding energy between faces includes that of their potentials, and spectra wouldn't show it as it stands. Members can differ in their site and coverage, and their own records have the known errors."], "members": [{"member": "SiH2", "note": "2p3/2 of Si in SiH2, bonded to 2 H, and to O and Hf of the surface; counted from free SiH2's Si bonded to 2 H; its sort is unchecked against measurements", "r²SCAN": -3.38, "HSE06": -3.32, "PBEsol": -3.48}, {"member": "SiH4", "note": "2p3/2 of Si in SiH4, bonded to 4 H, and to O of the surface; counted from free SiH4's Si bonded to 4 H; its sort is unchecked against measurements", "r²SCAN": -1.13, "HSE06": -1.04, "PBEsol": -1.23}], "agreement": {"margin": 0.1, "all methods": {"on_each_member's_sign": {"agree": 2, "disagree": 0}, "on_each_pair's_order": {"agree": 1, "disagree": 0}}, "HSE06 against r²SCAN": {"on_each_member's_sign": {"agree": 2, "disagree": 0}, "on_each_pair's_order": {"agree": 1, "disagree": 0}, "mean_difference": 0.075, "mean_absolute_difference_as_percent_of_the_mean_size": 3.3, "mean_absolute_difference_in_changes_between_members_as_percent_of_their_mean_size": 1.3}, "PBEsol against r²SCAN": {"on_each_member's_sign": {"agree": 2, "disagree": 0}, "on_each_pair's_order": {"agree": 1, "disagree": 0}, "mean_difference": -0.1, "mean_absolute_difference_as_percent_of_the_mean_size": 4.4, "mean_absolute_difference_in_changes_between_members_as_percent_of_their_mean_size": 0.0}}}, {"quantity": "shift from the substrate's own line, of a surface atom that the species has changed, in eV", "methods_and_checks": ["Plane-wave PAW DFT in VASP 6.6.1, as the difference of total energies with and without a core hole, corrected on a surface for the hole's periodic images. Each functional takes the same structure, which r²SCAN+rVV10 in our DFT code relaxed, mostly from a learned potential's proposal. Each element's binding energies are tied to one measured line, so the functionals' agreement on their size shows little, and it's their changes between members that test them. The runs have a frozen core, and on our test molecules r²SCAN's 2p shifts of Al, Si, P and S were on average 6 to 7% larger than all-electron PySCF's, by up to 0.6 eV, and some metals' were off by as large a share or more. A small shift whose initial- and final-state parts nearly cancel can be off by a larger one. A member with unlike atoms of an element gives the sort that its note names. Unless the quantity names an element, that atom can be of another element from one member to the next, as the one that binds comes first. Outside metals each face has its own zero, its vacuum level, so a change of binding energy between faces includes that of their potentials, and spectra wouldn't show it as it stands. Members can differ in their site and coverage, and their own records have the known errors."], "members": [{"member": "SiH2", "note": "4f7/2 of surface Hf bonded to 6 O, and to Si of the species; its sort is unchecked against measurements", "r²SCAN": -0.4, "HSE06": -0.41, "PBEsol": -0.33}, {"member": "SiH4", "note": "1s of surface O bonded to 3 Hf, and to Si of the species; its sort is unchecked against measurements", "r²SCAN": 0.94, "HSE06": 0.94, "PBEsol": 0.86}], "agreement": {"margin": 0.1, "all methods": {"on_each_member's_sign": {"agree": 2, "disagree": 0}, "on_each_pair's_order": {"agree": 1, "disagree": 0}}, "HSE06 against r²SCAN": {"on_each_member's_sign": {"agree": 2, "disagree": 0}, "on_each_pair's_order": {"agree": 1, "disagree": 0}, "mean_difference": -0.005, "mean_absolute_difference_as_percent_of_the_mean_size": 0.7, "mean_absolute_difference_in_changes_between_members_as_percent_of_their_mean_size": 0.7}, "PBEsol against r²SCAN": {"on_each_member's_sign": {"agree": 2, "disagree": 0}, "on_each_pair's_order": {"agree": 1, "disagree": 0}, "mean_difference": -0.005, "mean_absolute_difference_as_percent_of_the_mean_size": 11.2, "mean_absolute_difference_in_changes_between_members_as_percent_of_their_mean_size": 11.2}}}]}